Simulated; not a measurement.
{"formula": "La2MgAl", "space_group": "Imm2", "property": "electric field gradients and quadrupole couplings", "method": {"name": "r²SCAN", "program": "dft", "known_error": "In our tests on 74 crystals, none a known magnet or with a U, 83 quadrupole couplings lay typically 10% from the measured ones, but small ones can be far off, and in four salts with nearly degenerate d orbitals Fe's Mössbauer splittings were mostly 1.6 to 3 times too large."}, "notes": ["The gradients are for atoms at rest. Vzz is the tensor's principal value of largest size. A coupling is the size of eQVzz/h, for the isotope's tabulated quadrupole moment Q (Stone, IAEA, INDC(NDS)-0833, 2021). A site's number counts its element's sites in the structure's order.", "The gradients are those of the magnetic state, whose order, uneven filling of the orbitals or slight distortion can give a site a gradient or an asymmetry that the structure's symmetry forbids. Where it makes a site's atoms differ, the largest is given. An NQR line leaves out the hyperfine field of that order, which would split it."], "caution": "Some of these results are doubtful; see the notes after them.", "values": {"sites": {"La1": {"Vzz_1e21_V_per_m2": -3.7, "asymmetry": 0.6, "isotope": "139La", "quadrupole_coupling_size_MHz": 18.4, "highest_NQR_line_MHz": 3.8}, "La2": {"Vzz_1e21_V_per_m2": 13.0, "asymmetry": 0.19, "isotope": "139La", "quadrupole_coupling_size_MHz": 64.5, "highest_NQR_line_MHz": 13.8}, "Mg": {"Vzz_1e21_V_per_m2": 0.49, "asymmetry": 0.42, "isotope": "25Mg", "quadrupole_coupling_size_MHz": 2.36, "highest_NQR_line_MHz": 0.686}, "Al": {"Vzz_1e21_V_per_m2": -1.44, "asymmetry": 0.75, "Vzz_axis": "along b", "isotope": "27Al", "quadrupole_coupling_size_MHz": 5.09, "highest_NQR_line_MHz": 1.4}}}, "structure": {"cell": {"a": 3.898, "b": 5.387, "c": 10.924}, "sites": [["La", "2a", 0, 0, 0], ["La", "2b", 0, 0.5, 0.2225], ["Mg", "2a", 0, 0, 0.4454], ["Al", "2b", 0, 0.5, 0.7606]], "relaxed_in": "r²SCAN", "starting_structure": "a calculated one from the Alexandria database"}, "ground_state": {"method": "r²SCAN", "program": "dft", "energy_above_hull_meV_per_atom": 66, "magnetic_order": "ferromagnetic", "kind_of_order_is_decided_in_this_method": false}, "notes_on_the_results": {"notes": ["By Löwdin's projections, Al's p orbital along the axis of Vzz holds 0.87 electrons, and the two across it 0.82 each on average. These counts move charge from anions to cations, so they compare only between sites with like neighbours, and to about 0.03 electron. In our tests an imbalance of under 0.2 electron followed the gradient poorly.", "At La1, La2 and Mg, a coarser mesh of k-points may change the gradient by up to a quarter, or by 0.04 × 10²¹ V/m² where it is small.", "The remaining notes are on the crystal's structure and ground state.", "Another structure of this formula, one from the Materials Project in space group Fm-3m, lies 42 meV per atom below the crystal.", "The magnetic order is undecided, since a rougher run with opposed spins, which are slight within the atomic spheres, ended near or below parallel spins and wasn't followed up. DFT often gives a metal weak moments that the real one lacks, so this one's may not be real."]}, "run_times": {"this_property": ["r²SCAN single point with electric field gradients, 2 runs (4 atoms, spin-polarised): 84 s (3,645 k-points) and 3.5 min (10,240 k-points) on 16 vCPUs (Intel Xeon).", "r²SCAN single point (4 atoms, 1,728 k-points, spin-polarised): 98 s on 16 vCPUs (Intel Xeon).", "Together these used 1.7 vCPU-hours."]}}